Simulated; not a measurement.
{"formula": "PbS", "space_group": "Fm-3m", "property": "Seebeck coefficient against doping and temperature", "of": {"carriers": "electrons"}, "method": {"name": "Boltzmann equation at a constant relaxation time, on HSE06's bands with spin–orbit coupling, as our own script fitted them to its levels and r²SCAN's", "program": "The DFT code and BoltzTraP2 26.3.1", "known_error": "In our tests on five undoped semimetals at 300 K, it had the wrong sign in two, and missed the measured coefficients by 8 to 79 μV/K, while it gave another, Fe₂VAl, a false gap of about 1 eV. In later tests with the DFT code on ScAs and WSi₂, whose bands overlap by over 1 eV, it had the right signs, and missed their small coefficients by up to 7 μV/K. In our tests on 16 doped crystals with gaps under 1 eV in r²SCAN, it missed 66 measured coefficients by 20 μV/K in the median, and nine in ten by under 70."}, "notes": ["BoltzTraP2 interpolated the bands from 94 k-points that symmetry leaves distinct, and misses further points near the edges by about 1 meV.", "The undoped values hang on the gap, and the coefficient above all on the assumption that electrons and holes have the same relaxation time. At 300 K they hold only for a perfect crystal, since a real one's defects can outnumber so few carriers.", "Each mass is that of one parabolic band with as many electrons and the same conductivity or Seebeck coefficient. Those are of the electrons alone, and count the undoped crystal's own among them.", "While one sign of carrier conducts, the coefficient depends on how the relaxation time changes with energy, and not on its length. The second set of values has scattering in proportion to the density of states, which in doped crystals missed measurements by more, nearly always falling short, and sometimes had the wrong sign.", "Doping only moves the Fermi level in the static crystal's bands, which is crude at 10²¹ per cm³. Phonon drag and polarons are left out, and whether the crystal can be so doped or so heated isn't calculated.", "The remaining notes are on the crystal's structure and ground state.", "The ground state's two gaps alone don't show whether spin–orbit coupling has inverted the bands.", "Without spin–orbit coupling, the gap in r²SCAN+rVV10 of a compound of Pb, Bi or Po can be far wider than the real one, as it is in PbTe and Bi₂Te₃.", "With spin–orbit coupling a gap in r²SCAN+rVV10 is usually too narrow, unless the bands are inverted, so it needn't be nearer the real one than the gap without."], "caution": "Some of these results are doubtful; see the notes after them.", "values": {"net_doping_per_cm3": [1e+18, 1e+19, 1e+20, 1e+21], "seebeck_coefficient_microvolt_per_K": {"300 K": [-312, -142, -52, null], "600 K": [-217, -233, -102, null], "900 K": [-37, -222, -148, null]}, "seebeck_coefficient_with_scattering_by_density_of_states_microvolt_per_K": {"300 K": [-243, -81, -13, null], "600 K": [-162, -153, -35, null], "900 K": [-26, -142, -63, null]}, "conductivity_over_relaxation_time_1e18_per_ohm_m_s": {"300 K": [0.25, 2.3, 15, null], "600 K": [0.33, 1.9, 15, null], "900 K": [1.2, 2.0, 14, null]}, "undoped_seebeck_coefficient_microvolt_per_K": {"300 K": 13, "600 K": 7, "900 K": 4}, "undoped_seebeck_coefficient_with_scattering_by_density_of_states_microvolt_per_K": {"300 K": 23, "600 K": 10, "900 K": 1}, "undoped_conductivity_over_relaxation_time_1e18_per_ohm_m_s": {"300 K": 0.006, "600 K": 0.26, "900 K": 1.2}, "undoped_carriers_of_each_sign_per_cm3": {"300 K": 1.1e+16, "600 K": 6.4e+17, "900 K": 3.6e+18}, "fermi_level_above_the_conduction_band_bottom_eV": {"300 K": [-0.03, 0.05, 0.22, null], "600 K": [-0.11, 0.01, 0.2, null], "900 K": [-0.13, -0.05, 0.17, null]}, "conductivity_mass_in_electron_masses": {"300 K": [0.11, 0.12, 0.18, null], "600 K": [0.14, 0.15, 0.19, null], "900 K": [0.17, 0.17, 0.21, null]}, "seebeck_mass_in_electron_masses": {"300 K": [0.24, 0.26, 0.38, null], "600 K": [0.29, 0.3, 0.4, null], "900 K": [0.35, 0.36, 0.43, null]}, "highest_power_factor_over_relaxation_time_1e10_W_per_m_K2_s": {"300 K": 4.6, "600 K": 18, "900 K": 40}, "doping_at_that_power_factor_per_cm3": {"300 K": 1e+19, "600 K": 6e+20, "900 K": 7e+20}, "seebeck_coefficient_at_that_power_factor_microvolt_per_K": {"300 K": -126, "600 K": -54, "900 K": -78}, "with_a_coefficient_of_at_least_100_microvolt_per_K": {"highest_power_factor_over_relaxation_time_1e10_W_per_m_K2_s": {"600 K": 15, "900 K": 36}, "doping_at_that_power_factor_per_cm3": {"600 K": 1e+20, "900 K": 3e+20}, "seebeck_coefficient_at_that_power_factor_microvolt_per_K": {"600 K": -101, "900 K": -101}}, "gap_of_these_bands_eV": 0.29}, "structure": {"cell": {"a": 5.941}, "sites": [["Pb", "4a", 0, 0, 0], ["S", "4b", 0.5, 0.5, 0.5]], "relaxed_in": "r²SCAN+rVV10", "starting_structure": "a calculated one from the Materials Project"}, "ground_state": {"method": "r²SCAN+rVV10", "program": "dft", "energy_above_hull_meV_per_atom": 0, "magnetic_order": "none"}, "notes_on_the_results": {"notes": ["The bands are r²SCAN's, corrected by a fit to HSE06's own levels at 58 k-points. Near the edges the fit misses a point that is left out of it by about 1 meV, on average.", "The bands have a gap of 0.29 eV, against a gap of 0.13 eV in r²SCAN with spin–orbit coupling.", "Within 0.3 eV of their bottom, the conduction bands have minima at L (4 valleys). Valleys with a barrier of under 15 meV between them count as one.", "The undoped crystal's own electrons and holes change the coefficient by 10 μV/K or more up to 10¹⁸ per cm³ at 600 K and up to 10¹⁹ at 900 K, and the second set's often at heavier doping and lower temperature too. Those values hang on the gap, and on giving electrons and holes the same relaxation time.", "A null Seebeck coefficient at one doping is where the Fermi level would lie over 0.5 eV beyond the gap, which wasn't calculated.", "The highest power factor is sought among the dopings of 10¹⁷ to 10²¹ per cm³ that give the coefficient the carriers' own sign, and leave the Fermi level within 0.5 eV of the gap. At 600 and 900 K it is still rising at one of those limits. At 600 and 900 K its coefficient is under 100 μV/K in size, so the carriers' own conduction of heat would leave a poor thermoelectric.", "The remaining notes are on the crystal's structure and ground state.", "The crystal's relaxation began in space group Pnma with 8 atoms in the primitive cell, and ended within 0.03 Å of the higher symmetry of space group Fm-3m."]}, "run_times": {"this_property": ["r²SCAN single point, 2 runs (2 atoms): 5 s (6×6×6 k-mesh) and 8 s (9×9×9 k-mesh) on 4 vCPUs (AMD EPYC).", "r²SCAN single point with band energies, 2 runs (2 atoms, 432 k-points): 6 s (bands at 12 k-points) and 8 s (bands at 97 k-points) on 4 vCPUs (AMD EPYC).", "r²SCAN+SOC single point with band energies, 6 runs (2 atoms, 7×7×7 k-mesh): from 4 s (bands at 8 k-points) to 12 s (bands at 65 k-points) on 4 vCPUs (Intel Xeon), summing to 40 s.", "Gaussian-process model of a hybrid's correction to the bands, 3 runs: 1 s each on 4 vCPUs (Intel Xeon), summing to 3 s.", "HSE06+SOC single point with band energies, 2 runs (2 atoms, 5×5×5 k-mesh, light settings): 8 s (bands at 28 k-points) and 9 s (bands at 20 k-points) on 16 vCPUs (AMD EPYC).", "BoltzTraP2, band interpolation and Boltzmann transport (2 atoms, 2 bands, 94 irreducible k-points): 9 s on 4 vCPUs (Intel Xeon).", "BoltzTraP2, band interpolation and search for valleys (2 atoms, 2 bands, 94 irreducible k-points): 12 s on 4 vCPUs (Intel Xeon).", "Together these used 11 vCPU-minutes."]}}